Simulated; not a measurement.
{"molecule": "[TaCl5]2", "what": "How tantalum pentachloride dimer ionises, takes up an electron and breaks into ions, in the gas", "formula": "Cl10Ta2", "about": "Each species is calculated as one molecule in vacuum, in its lowest form found. Molecules are chosen to fill series, and some have never been made.", "method": {"program": "PySCF 2.15.1, with density fitting. Our own code converges most of its orbitals, by direct minimisation, moves the atoms, and does some of its sums in a faster order.", "structures": "Relaxed in ωB97X-D3(BJ) and def2-TZVP (def2-SVP on C and H past 12 atoms), with core potentials beyond Kr, and with diffuse s and p functions for an anion. Differences of its forces gave the harmonic vibrations. Hirshfeld's charges and spins rest on spherical, spin-restricted Hartree–Fock atoms in their ground configurations, with fractional fillings.", "search": "A neutral's shapes, conformers and spins were searched with the learned potential OrbMol-v2, and then with DFT. Each ion was relaxed in its likely spins, first in def2-SVP, from the neutral's structure, from forms that the potential proposed and, with up to 8 atoms, from stretched and bent ones. It's the lowest form that any start reached, even if its bonds changed. Other isomers weren't searched for, and may lie lower. For [(TaCl5)2]⁺, a low form with other bonds that the search had passed over was then tried in ωB97M-V. Whatever its spin, such a further form is given only if, with the shared terms, it's over 0.05 eV below the first in ωB97M-V, and below it in another functional too.", "energies": "Differences of single points on those structures, with all electrons and scalar relativity (X2C), in x2c-TZVPPall with diffuse s, p and d functions (on H, x2c-TZVPall with a diffuse s). Each electronic state is the lowest found in ωB97X-D3(BJ), and the other methods start from it. Open shells are unrestricted, and so is a singlet where that was found to lower it. The main method is ωB97M-V, whose VV10 term is added after convergence, and B2GP-PLYP is a double hybrid. Each species has the spin that is lowest in ωB97M-V, unless all three other functionals put another lower. PBE0, and r²SCAN more so, tend to spread a hole or an extra electron too widely, which makes such ions too stable. An anion counts only if it holds its electron, in ωB97M-V and at its own structure, since the energy of one that doesn't depends on the basis.", "shared_terms": "Every method's value includes the same spin–orbit shift, from two-component X2C with Boettger's screening, in a split-valence basis, with 30% exact and 70% non-collinear Slater exchange, whose spin part is scaled where a transition metal's spin would otherwise change. In tests that scaling itself lowered a state by up to 0.14 eV (2% of an ionisation energy), and which states had it isn't recorded. The shift can also miss much of a degenerate level's lowering, which matters most in small radicals of heavy metals. Adiabatic values and thresholds are for 0 K, with the same unscaled zero-point energies. Vertical ones have none. An affinity is positive where the anion lies below the neutral.", "neutrals_whose_search_was_refined_in_PBE0-D3(BJ)_in_dft": ["[TaCl5]2", "TaCl5"]}, "checks_against_measurements": ["On 24 measured vertical ionisation energies of transition metals' compounds (d⁰ and d¹⁰ halides and oxides, metallocenes and two carbonyls), ωB97M-V is off by a mean of 0.22 eV (2.3%), which passes the limit of 5% that was set beforehand, as do its trends. It had no case like this one, so this counts as unchecked.", "On 23 measured adiabatic ionisation energies of transition metals' compounds (small oxides, carbonyls, Cp compounds and three monofluorides), ωB97M-V is off by a mean of 0.22 eV (2.9%), which passes the limit of 5% that was set beforehand, as do its trends. It had no case like this one, so this counts as unchecked.", "On 36 measured adiabatic electron affinities of transition metals' compounds (mostly oxides and carbonyls, with only two halides), ωB97M-V is off by a mean of 0.20 eV (9.8%), which passes the limit of 12% that was set beforehand, as do its trends. It had no case like this one, so this counts as unchecked.", "On 14 measured vertical detachment energies (two thirds of them of metal halides' closed-shell anions), ωB97M-V is off by a mean of 0.13 eV (2.7%), but that is too few to judge. It gave no value for 1 more. Its mean signed error is -2.0%, and its largest is 0.22 eV. Its differences between related molecules are 17% off, and 5 of the 5 that are clearly not zero have the right sign. The other methods' mean errors are PBE0-D3(BJ) 11.1% on 14, r²SCAN-D4 15.0% on 14, B2GP-PLYP-D3(BJ) 5.4% on 14, CCSD(T) 1.2% on 14.", "On 16 measured thresholds of dissociative ionisation (of halomethanes, three hydrides and three carbonyls), ωB97M-V is off by a mean of 0.25 eV (2.1%), which passes the limit of 3% that was set beforehand, as do its trends. It had no case like this one, so this counts as unchecked.", "Vertical affinities and the other thresholds have no check of their own."], "check_of_the_search": "120 of these molecules, of up to 25 atoms, were drawn at random and calculated again from other starts, with twice the search. Of 63 main-group ones, 59 kept their ionisation energies and adiabatic affinity within 0.05 eV (about 0.5% of an ionisation energy), and in 1 a value changed by over 0.2 eV or only one search found the ion. Of 57 with a transition metal, 54 kept their ionisation energies and adiabatic affinity within 0.05 eV (about 0.5% of an ionisation energy), and in none a value changed by over 0.2 eV or only one search found the ion.", "check_in_a_second_code": "Psi4 1.11 repeated ωB97M-V's single points for 56 small molecules drawn at random, from its own first guess and with no search for the electronic state. Of 99 adiabatic ionisation energies and affinities, 88 agree within 0.02 eV (about 0.2% of an ionisation energy, or 1% of an affinity), and 9 differ by over 0.1 eV. In 8 of those Psi4's total energies are the higher, as they would be if it stopped in a higher state. The median difference is 0.3 meV. ", "doubts": ["Some of these results are doubtful; see the notes after them."], "ionisation": {"vertical_ionisation_energy": {"eV": {"ωB97M-V": 11.07, "PBE0-D3(BJ)": 10.47, "r²SCAN-D4": 10.02, "B2GP-PLYP-D3(BJ)": 10.86}, "agreement": "They agree on its sign, and span 1.05 eV (9% of ωB97M-V's).", "of_which_eV": {"spin–orbit": -0.01}}, "adiabatic_ionisation_energy": {"eV": {"ωB97M-V": 9.85, "PBE0-D3(BJ)": 9.65, "r²SCAN-D4": 9.59, "B2GP-PLYP-D3(BJ)": 9.79}, "agreement": "They agree on its sign, and span 0.26 eV (3% of ωB97M-V's).", "of_which_eV": {"zero-point": 0.01, "spin–orbit": -0.01}}, "the_ion's_relaxation_from_the_neutral's_structure_in_ωB97M-V_eV": -1.22, "the_orbital_that_is_emptied_in_ωB97M-V": {"percent_on": {"Cl 3p": 98}, "rms_radius_Å": 2.7, "without_that_electron_it_is_a": "doublet"}}, "attachment": {"vertical_electron_affinity": {"eV": {"ωB97M-V": 2.94, "PBE0-D3(BJ)": 2.87, "r²SCAN-D4": 2.91, "B2GP-PLYP-D3(BJ)": 2.65}, "agreement": "They agree on its sign, and span 0.29 eV (10% of ωB97M-V's).", "of_which_eV": {"spin–orbit": 0.08}}, "adiabatic_electron_affinity": {"eV": {"ωB97M-V": 3.29, "PBE0-D3(BJ)": 3.08, "r²SCAN-D4": 3.07, "B2GP-PLYP-D3(BJ)": 3.0}, "agreement": "They agree on its sign, and span 0.29 eV (9% of ωB97M-V's).", "of_which_eV": {"zero-point": 0.03, "spin–orbit": 0.05}}, "anion's_vertical_detachment_energy": {"eV": {"ωB97M-V": 3.65, "PBE0-D3(BJ)": 3.43, "r²SCAN-D4": 3.36, "B2GP-PLYP-D3(BJ)": 3.31}, "agreement": "They agree on its sign, and span 0.34 eV (9% of ωB97M-V's).", "of_which_eV": {"spin–orbit": 0.06}}, "the_ion's_relaxation_from_the_neutral's_structure_in_ωB97M-V_eV": -0.36, "the_extra_electron's_orbital_in_the_relaxed_anion_in_ωB97M-V": {"percent_on": {"Ta 5d": 70, "Cl 3p": 24, "beyond the free atoms' filled and partly filled shells": 6}, "rms_radius_Å": 1.7, "without_that_electron_it_is_a": "singlet"}}, "breaking": {"a_threshold_is": "The least energy that an electron has to bring, for two parts at rest in their lowest forms. An ion can appear later than that, since no barrier or rate of breaking is calculated, and attachment happens only at the molecule's resonances, which aren't calculated either. A negative threshold means that the step gives out energy. To break a bond into neutrals or an ion pair, an electron usually has to excite the molecule first, which can take several eV more than the energy given. Only the breaks that are listed were calculated, and another, such as one within a ligand or the loss of H2 or HX, may need less.", "breaks": [{"parts": [{"species": "TaCl5", "name": "tantalum pentachloride", "spins": {"TaCl5": "singlet", "TaCl5⁺": "doublet", "TaCl5⁻": "doublet"}, "in_ωB97M-V_eV": {"adiabatic ionisation energy": 10.29, "adiabatic electron affinity": 2.74}}], "thresholds": [{"bond dissociation energy at 0 K": "[TaCl5]2 → TaCl5 + TaCl5", "eV": {"ωB97M-V": 0.76, "PBE0-D3(BJ)": 0.71, "r²SCAN-D4": 0.61, "B2GP-PLYP-D3(BJ)": 1.02}, "agreement": "They agree on its sign, and span 0.41 eV (54% of ωB97M-V's).", "of_which_eV": {"zero-point": -0.04, "spin–orbit": 0.02}}, {"dissociative ionisation": "e⁻ + [TaCl5]2 → TaCl5⁺ + TaCl5 + 2 e⁻", "eV": {"ωB97M-V": 11.05, "PBE0-D3(BJ)": 10.83, "r²SCAN-D4": 10.69, "B2GP-PLYP-D3(BJ)": 11.26}, "agreement": "They agree on its sign, and span 0.57 eV (5% of ωB97M-V's).", "of_which_eV": {"zero-point": -0.04, "spin–orbit": 0.01}, "dissociation_energy_of_[(TaCl5)2]⁺_into_these_in_ωB97M-V_eV": 1.2}, {"dissociative attachment": "e⁻ + [TaCl5]2 → TaCl5⁻ + TaCl5", "eV": {"ωB97M-V": -1.98, "PBE0-D3(BJ)": -1.79, "r²SCAN-D4": -1.73, "B2GP-PLYP-D3(BJ)": -1.45}, "agreement": "They agree on its sign, and span 0.53 eV (27% of ωB97M-V's).", "of_which_eV": {"zero-point": -0.07, "spin–orbit": -0.08}, "dissociation_energy_of_[(TaCl5)2]⁻_into_these_in_ωB97M-V_eV": 1.32}, {"ion pair": "e⁻ + [TaCl5]2 → TaCl5⁺ + TaCl5⁻ + e⁻", "eV": {"ωB97M-V": 8.31, "PBE0-D3(BJ)": 8.33, "r²SCAN-D4": 8.34, "B2GP-PLYP-D3(BJ)": 8.79}, "agreement": "They agree on its sign, and span 0.48 eV (6% of ωB97M-V's).", "of_which_eV": {"zero-point": -0.07, "spin–orbit": -0.09}}]}]}, "structures": [{"species": "[TaCl5]2", "spin": "singlet", "in_ωB97X-D3(BJ)": {"parts": [{"part": "Ta", "count": 1, "Hirshfeld_charge_e": 0.54}, {"part": "Ta", "count": 1, "distances_Å": {"Ta–Ta": 3.913}, "Hirshfeld_charge_e": 0.54}, {"part": "Cl", "count": 2, "distances_Å": {"Ta–Cl": [2.536, 2.537]}, "Hirshfeld_charge_e": -0.08}, {"part": "Cl", "count": 4, "distances_Å": {"Ta–Cl": [2.26, 5.618]}, "Hirshfeld_charge_e": -0.09}, {"part": "Cl", "count": 4, "distances_Å": {"Ta–Cl": [2.299, 4.331]}, "Hirshfeld_charge_e": -0.14}], "zero_point_energy_eV": 0.403, "atoms_Å": "Ta 0.000 0.000 0.000; Cl 0.980 1.299 -1.947; Cl -2.074 0.607 -0.661; Cl 0.341 1.921 1.216; Cl -0.455 -1.252 1.826; Cl 0.085 -1.814 -1.410; Ta 3.458 0.882 -1.605; Cl 2.478 -0.413 0.344; Cl 5.532 0.271 -0.947; Cl 3.112 -1.040 -2.819; Cl 3.913 2.130 -3.434; Cl 3.377 2.697 -0.196"}}, {"species": "[(TaCl5)2]⁺", "spin": "doublet", "⟨S²⟩_in_ωB97M-V": 0.75, "starts_relaxed": {"by the learned potential": 16, "by DFT": 3}, "in_ωB97X-D3(BJ)": {"parts": [{"part": "Ta", "count": 1, "Hirshfeld_charge_e": 0.56, "Hirshfeld_spin": 0.01}, {"part": "Ta", "count": 1, "distances_Å": {"Ta–Ta": 3.858}, "Hirshfeld_charge_e": 0.56, "Hirshfeld_spin": 0.01}, {"part": "Cl", "count": 2, "distances_Å": {"Ta–Cl": [2.238, 4.518]}, "Hirshfeld_charge_e": -0.02, "Hirshfeld_spin": 0.0}, {"part": "Cl", "count": 4, "distances_Å": {"Ta–Cl": [2.229, 5.507]}, "Hirshfeld_charge_e": 0.0, "Hirshfeld_spin": 0.01}, {"part": "Cl", "count": 2, "distances_Å": {"Ta–Cl": [2.514, 2.516]}, "Hirshfeld_charge_e": -0.05, "Hirshfeld_spin": 0.0}, {"part": "Cl", "count": 2, "distances_Å": {"Ta–Cl": [2.501, 3.995]}, "Hirshfeld_charge_e": 0.02, "Hirshfeld_spin": 0.46}], "zero_point_energy_eV": 0.41, "atoms_Å": "Ta 0.000 0.000 0.000; Cl 1.236 0.624 -1.759; Cl -0.939 1.957 0.507; Cl 0.463 -2.399 -0.593; Cl 1.593 -0.115 1.556; Cl -1.574 -1.124 1.585; Ta -1.566 -2.913 -1.987; Cl -0.389 -2.391 -3.818; Cl -1.074 -5.082 -1.836; Cl -1.910 -0.457 -1.571; Cl -3.609 -3.011 -2.874; Cl -2.592 -3.019 0.291"}}, {"species": "[(TaCl5)2]⁻", "spin": "doublet", "⟨S²⟩_in_ωB97M-V": 0.75, "starts_relaxed": {"by the learned potential": 16, "by DFT": 3}, "in_ωB97X-D3(BJ)": {"parts": [{"part": "Ta", "count": 1, "Hirshfeld_charge_e": 0.54, "Hirshfeld_spin": 0.01}, {"part": "Ta", "count": 1, "distances_Å": {"Ta–Ta": 3.822}, "Hirshfeld_charge_e": 0.35, "Hirshfeld_spin": 0.76}, {"part": "Cl", "count": 2, "distances_Å": {"Ta–Cl": [2.456, 2.611]}, "Hirshfeld_charge_e": -0.1, "Hirshfeld_spin": 0.03}, {"part": "Cl", "count": 2, "distances_Å": {"Ta–Cl": [2.306, 5.621]}, "Hirshfeld_charge_e": -0.17, "Hirshfeld_spin": 0.0}, {"part": "Cl", "count": 2, "distances_Å": {"Ta–Cl": [2.314, 4.404]}, "Hirshfeld_charge_e": -0.18, "Hirshfeld_spin": 0.0}, {"part": "Cl", "count": 2, "distances_Å": {"Ta–Cl": [2.344, 5.664]}, "Hirshfeld_charge_e": -0.27, "Hirshfeld_spin": 0.08}, {"part": "Cl", "count": 2, "distances_Å": {"Ta–Cl": [2.339, 4.225]}, "Hirshfeld_charge_e": -0.23, "Hirshfeld_spin": 0.0}], "zero_point_energy_eV": 0.374, "atoms_Å": "Ta 0.000 0.000 0.000; Cl 0.911 1.203 -1.938; Cl -2.114 0.660 -0.642; Cl 0.273 1.923 1.258; Cl -0.635 -1.193 1.869; Cl -0.138 -1.896 -1.320; Ta 3.435 0.665 -1.539; Cl 2.338 -0.576 0.480; Cl 5.592 0.008 -0.902; Cl 2.967 -1.305 -2.710; Cl 4.099 1.870 -3.436; Cl 3.373 2.532 -0.131"}}], "notes_on_the_results": {"doubts": ["In PBE0-D3(BJ) and r²SCAN-D4, [(TaCl5)2]⁺ at the neutral's structure slid away from the electronic state that it started in."]}, "run_times": ["ωB97X-D3(BJ) relaxations of a neutral species, with its vibrations, and its single points in four functionals and with spin–orbit coupling, and its ions at that structure, its Hartree–Fock orbitals and its dipole in small fields, in PySCF (12 atoms): 8,167 s on 16 vCPUs (AMD EPYC).", "search over the ions' shapes, conformers and spins, with the learned potential OrbMol-v2, 2 runs (6 to 12 atoms): 26 to 38 s each on 4 vCPUs (AMD EPYC).", "ωB97X-D3(BJ) relaxations of a cation, with its vibrations, and its single points in four functionals and with spin–orbit coupling, in PySCF, 2 runs (12 atoms): 2,174 to 6,096 s each on 16 vCPUs (AMD EPYC).", "ωB97X-D3(BJ) relaxations of an anion, with its vibrations, and its single points in four functionals and with spin–orbit coupling, in PySCF (12 atoms): 8,533 s on 16 vCPUs (Intel Xeon).", "ωB97X-D3(BJ) relaxations of a neutral species, with its vibrations, and its single points in four functionals and with spin–orbit coupling, and its ions at that structure, its Hartree–Fock orbitals and its dipole in small fields, in PySCF (6 atoms): 1,146 s on 8 vCPUs (AMD EPYC).", "ωB97X-D3(BJ) relaxations of a cation, with its vibrations, and its single points in four functionals and with spin–orbit coupling, in PySCF (6 atoms): 1,371 s on 8 vCPUs (AMD EPYC).", "ωB97X-D3(BJ) relaxations of an anion, with its vibrations, and its single points in four functionals and with spin–orbit coupling, in PySCF (6 atoms): 1,270 s on 8 vCPUs (AMD EPYC)."]}